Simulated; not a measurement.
{"formula": "TiO2", "space_group": "C2/m", "property": "band gap under pressure", "method": {"name": "r²SCAN, from cells of slightly less and more volume with the shape and atoms relaxed, at 0 K", "program": "dft", "known_error": "In our tests of r²SCAN on nine mostly stiff crystals without moments, the gap's dE/d ln V was on average 1.0 eV from the measured one and its dE/dP 7 meV per GPa, though a soft crystal's error per GPa can be many times that."}, "notes": ["The remaining notes are on the crystal's structure and ground state.", "In a wide-gap oxide of Ti, V, Nb, Ta, Mo or W, the gap in r²SCAN is typically 0 to 15% below the measured edge of absorption, by our tests."], "structure": {"cell": {"a": 12.188, "b": 3.733, "c": 6.561, "beta": 107.01}, "sites": [["Ti", "4i", 0.1006, 0, 0.2096], ["Ti", "4i", 0.1945, 0, 0.7827], ["O", "4i", 0.0583, 0, 0.8705], ["O", "4i", 0.133, 0, 0.5037], ["O", "4i", 0.264, 0, 0.153], ["O", "4i", 0.3615, 0, 0.7942]], "relaxed_in": "r²SCAN", "starting_structure": "a calculated one from the Materials Project"}, "values": {"gap_slope_with_pressure_meV_per_GPa": 16.0, "gap_slope_with_log_volume_eV": -3.19, "least_direct_gap_slope_with_log_volume_eV": -3.45, "hydrostatic_bulk_modulus_GPa": 199}, "measured": ["Measured on TiO2 (rutile, P42/mnm): bulk modulus 215 GPa.", "Measured on TiO2 (rutile, P42/mnm): bulk modulus 210.6 GPa (298 K, Reuss value from single-crystal elastic constants).", "Measured on TiO2 (rutile, P42/mnm): bulk modulus 224 GPa.", "Measured on TiO2 (rutile, P42/mnm): pressure slope of the gap 11.9 meV/GPa (298 K, indirect edge, wavelength-modulated absorption)."], "ground_state": {"method": "r²SCAN", "program": "dft", "energy_above_hull_meV_per_atom": 0, "band_gap_eV": 3.2, "magnetic_order": "none"}, "notes_on_the_results": {"notes": ["With 2% less and more volume (steps of 0.02 in ln V), and the shape and atoms relaxed, the pressure changes by +4.15 and −3.82 GPa, which is a bulk modulus of 199 GPa. Each 1% of volume changes a by 0.34%, b by 0.31% and c by 0.34%, and the angles too.", "The r²SCAN gap changes by +66 meV when squeezed and by −62 meV when stretched, so dE/d ln V is −3.19 eV and dE/dP is 16.0 meV per GPa.", "The least direct gap changes by +71 meV when squeezed and by −67 meV when stretched, so its dE/d ln V is −3.45 eV and its dE/dP is 17.3 meV per GPa."]}, "run_times": {"this_property": ["r²SCAN relaxation in a fixed cell, 9 runs (12 atoms, 288 k-points): from 13 s (3 steps) to 71 s (6 steps) on 16 vCPUs, summing to 4.6 min.", "r²SCAN single point with band energies, 3 runs (12 atoms, 72 k-points): from 5 s (bands at 44 k-points) to 7 s (bands at 77 k-points) on 4 vCPUs (AMD EPYC), summing to 18 s.", "Together these used 75 vCPU-minutes."]}}